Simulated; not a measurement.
{"formula": "C2H6N6O2", "space_group": "Cc", "property": "band gap under pressure", "method": {"name": "r²SCAN+rVV10, from cells of slightly less and more volume with the shape and atoms relaxed, at 0 K", "program": "dft", "known_error": "In our tests of r²SCAN on nine mostly stiff crystals without moments, the gap's dE/d ln V was on average 1.0 eV from the measured one and its dE/dP 7 meV per GPa, though a soft crystal's error per GPa can be many times that."}, "notes": ["Its molecules, chains or layers are only weakly bound to one another, so the modulus, and any slope per GPa, is rough.", "The remaining notes are on the crystal's structure and ground state.", "In a crystal of molecules, the gap in r²SCAN+rVV10 was typically 35 to 45% narrower than by G₀W₀ in our tests."], "caution": "Some of these results are doubtful; see the notes after them.", "structure": {"cell": {"a": 3.649, "b": 16.912, "c": 8.975, "beta": 93}, "sites": [["C", "4a", 0, 0.0262, 0], ["C", "4a", 0.2194, 0.4045, 0.3334], ["H", "4a", 0.121, 0.0235, 0.5605], ["H", "4a", 0.139, 0.4253, 0.819], ["H", "4a", 0.1892, 0.3267, 0.7813], ["H", "4a", 0.2875, 0.299, 0.4658], ["H", "4a", 0.3112, 0.125, 0.2186], ["H", "4a", 0.3875, 0.1454, 0.4036], ["O", "4a", 0.0032, 0.2595, 0.2709], ["O", "4a", 0.2279, 0.1996, 0.5629], ["N", "4a", 0.0157, 0.0986, 0.0549], ["N", "4a", 0.0074, 0.3706, 0.8065], ["N", "4a", 0.0218, 0.388, 0.2035], ["N", "4a", 0.3236, 0.4791, 0.3647], ["N", "4a", 0.3392, 0.3574, 0.4475], ["N", "4a", 0.4209, 0.1851, 0.6815]], "relaxed_in": "r²SCAN+rVV10", "starting_structure": "a measured one from the Crystallography Open Database"}, "values": {"gap_slope_with_pressure_meV_per_GPa": -18.1, "gap_slope_with_log_volume_eV": 0.36, "least_direct_gap_slope_with_log_volume_eV": -0.03, "hydrostatic_bulk_modulus_GPa": 20.0}, "ground_state": {"method": "r²SCAN+rVV10", "program": "dft", "energy_above_hull_meV_per_atom": 320, "band_gap_eV": 3.21, "magnetic_order": "none"}, "notes_on_the_results": {"notes": ["With 2% less and more volume (steps of 0.02 in ln V), and the shape and atoms relaxed, the pressure changes by +0.43 and −0.37 GPa, which is a bulk modulus of 20.0 GPa. Each 1% of volume changes a by 0.88%, b by 0.04% and c by 0.09%, and the angles too.", "The r²SCAN+rVV10 gap changes by −6 meV when squeezed and by +8 meV when stretched, so dE/d ln V is 0.36 eV and dE/dP is −18.1 meV per GPa.", "The least direct gap changes by +1 meV when squeezed and by 0 meV when stretched, so its dE/d ln V is −0.03 eV and its dE/dP is 1.3 meV per GPa.", "A slope of under 1 eV in the volume is within the method's error, so even its sign is unsure.", "The remaining notes are on the crystal's structure and ground state.", "Its volume ends 6% smaller than in the measured structure from which it began. The calculation leaves out thermal and zero-point expansion."]}, "run_times": {"this_property": ["r²SCAN+rVV10 relaxation in a fixed cell, 7 runs (32 atoms, 160 k-points): from 15 s (1 step) to 62 s (10 steps) on 16 vCPUs, summing to 4.5 min.", "r²SCAN+rVV10 single point with band energies, 3 runs (32 atoms, 40 k-points, bands at 67 k-points): 10 to 16 s each on 16 vCPUs, summing to 40 s.", "Together these used 83 vCPU-minutes."]}}